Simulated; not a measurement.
{"formula": "HgIn2Se4", "space_group": "I-4", "property": "an insulator's quasiparticle gap, as photoemission measures it", "method": {"name": "a repeat of G₀W₀, starting from the crystal as relaxed in r²SCAN+rVV10", "program": "VASP 6.6.1", "settings": {"start": "r²SCAN"}, "as_run": ["G₀W₀ was repeated only on a coarser k-mesh and with the smaller bases, with no estimate of the repeat's own error. The corrections for finer meshes and for the largest basis are our DFT code's in both results, and are unchecked."], "by_quantity": ["band gap, least direct gap: G₀W₀ from r²SCAN"], "the_first_calculation_in_general": "One step of many-body perturbation theory corrects a starting functional's band edges for screened exchange and correlation. Excitons, phonons and spin–orbit coupling, which usually lower absorption edges, are left out. Started from r²SCAN it averaged 0.1 eV above 24 simple solids' measured gaps, and started from HSE06 0.3, scattering by 0.2. From r²SCAN, shallow filled d levels left gaps too narrow, by 1.4 eV in CuCl and 0.5 in ZnO, probably partly because our basis is incomplete. Our DFT code calculates the quasiparticle levels. Our own scripts extrapolate them in plane waves and k-points, interpolate the corrections onto the crystal's denser bands, and for heavy atoms may estimate spin–orbit coupling from its effect in r²SCAN."}, "notes": ["VASP repeated G₀W₀ from r²SCAN on the ground state's structure, with its own PAW files, on 4 k-points. VASP also repeated the runs that extrapolate the basis, up to a cutoff of 165 eV in the screening, on a coarse mesh. The corrections for finer meshes and higher cutoffs are our DFT code's."], "caution": "Some of these results are doubtful; see the notes after them.", "structure": {"cell": {"a": 5.877, "c": 11.575}, "sites": [["Hg", "2a", 0, 0, 0], ["In", "2b", 0, 0, 0.5], ["In", "2c", 0, 0.5, 0.25], ["Se", "8g", 0.2217, 0.2674, 0.639]], "relaxed_in": "r²SCAN+rVV10", "starting_structure": "a measured one from the Crystallography Open Database"}, "values": {"band_gap_by_G₀W₀_from_r²SCAN_in_eV": 1.7, "least_direct_gap_by_G₀W₀_from_r²SCAN_in_eV": 1.7, "excess_of_the_least_direct_gap_over_the_band_gap_by_G₀W₀_from_r²SCAN_in_eV": 0}, "notes_on_the_results": {"notes": ["Band gap by G₀W₀: 1.70 eV with VASP's runs in place of those of our DFT code, against 1.64 from our DFT code alone.", "G₀W₀ was repeated only on a coarser k-mesh and with the smaller bases, with no estimate of the repeat's own error. The corrections for finer meshes and for the largest basis are our DFT code's in both results, and are unchecked."]}, "run_times": {"this_calculation": ["VASP, G₀W₀@r²SCAN quasiparticle energies with their ground state, 3 runs (7 atoms, 4 k-points): from 3.6 min (528 bands, 100 eV screening cutoff) to 5.8 min (1,040 bands, 165 eV screening cutoff) on 16 vCPUs, summing to 14 min."]}}